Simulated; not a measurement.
{"material": "amorphous Zr₄₀Cu₃₅Al₁₅Ni₁₀", "nominal_atomic_percent": {"Al": 15, "Cu": 35, "Ni": 10, "Zr": 40}, "how_its_cells_were_made": "The learned potential PET-MAD-S 1.6 cooled 6 melts of about 100 atoms (starting temperature 2000 to 2300 K) at 22 to 26 K/ps, with its pressure corrected to DFT's, to 45% of their starting temperature, and then to 300 K in a few ps. VASP, in r²SCAN at one k-point, without spin, then relaxed each glass's atoms and volume at 0 K. So fast a quench leaves more disorder than a real glass has, and the composition may really crystallise or unmix.", "cell": "Number 5 of 6. One cell's values scatter about the glass's.", "atoms_in_the_cell": {"Al": 15, "Cu": 35, "Ni": 10, "Zr": 40}, "structure": {"method": "A learned potential's quench, relaxed in r²SCAN by VASP.", "cubic_cell_side_angstrom": 11.865, "positions_angstrom": {"Al": [[11.07, 2.1, 4.99], [7.92, 0.5, 2.49], [7.16, 2.95, 10.58], [2.93, 2.92, 3.9], [11.13, 5.51, 8.76], [3.15, 0.97, 9.55], [4.15, 10.28, 9.65], [7.22, 8.61, 0.28], [2.55, 9.37, 5.77], [4.05, 11.75, 0.37], [2.87, 6.18, 10.9], [9.17, 4.42, 11.72], [7.07, 0.75, 7.03], [11.41, 3.44, 7.22], [6.79, 5.15, 8.87]], "Cu": [[0.79, 1.15, 9.37], [2.08, 10.94, 10.9], [6.17, 8.76, 2.71], [0.78, 7.23, 9.24], [5.65, 3.86, 4.13], [0.64, 2.45, 2.83], [8.68, 10.7, 7.43], [8.48, 11.14, 0.3], [4.57, 3.95, 2.01], [1.78, 7.44, 0.9], [11.62, 5.67, 2.19], [11.5, 3.41, 0.36], [9.15, 1.8, 0.17], [3.54, 0.63, 4.74], [9.58, 6.63, 6.93], [6.5, 0.96, 0.17], [1.51, 5.14, 7.4], [7.64, 7.74, 4.42], [2.49, 8.54, 10.47], [6.19, 10.54, 11.01], [9.61, 8.95, 5.68], [2.49, 6.72, 5.48], [4.29, 5.17, 9.27], [9.73, 8.89, 11.7], [6.43, 10.54, 8.44], [8.13, 4.94, 3.68], [11.26, 9.68, 3.64], [0.25, 8.84, 11.07], [9.15, 4.51, 7.88], [8.22, 9.53, 9.85], [9.82, 4.28, 5.45], [7.61, 2.83, 8.21], [11.82, 10.05, 6.02], [3.66, 7.79, 2.85], [5.19, 2.08, 5.73]], "Ni": [[4.8, 9.06, 7.38], [11.22, 8.12, 1.62], [3.39, 5.41, 3.62], [6.13, 10.86, 1.6], [1.79, 11.65, 6.45], [9.35, 2.01, 6.88], [3.9, 6.12, 1.16], [5.38, 6.47, 7.4], [2.65, 0.95, 2.37], [5.61, 0.78, 9.63]], "Zr": [[10.1, 3.53, 2.62], [4.31, 8.74, 0.47], [7.82, 2.34, 4.74], [2.11, 2.2, 6.79], [7.14, 5.24, 6.02], [5.93, 6.18, 2.78], [11.54, 6.18, 11.53], [10.12, 6.76, 4.12], [2.02, 4.42, 1.43], [8.8, 6.75, 10.02], [1.01, 11.82, 4.13], [4.98, 2.8, 8.33], [1.4, 10.15, 8.47], [4.38, 2.84, 11.49], [6.07, 5.64, 11.62], [1.25, 10.22, 1.38], [3.9, 4.62, 6.05], [0.76, 4.66, 4.73], [4.31, 11.58, 7.07], [10.42, 2.7, 9.78], [7.48, 8.26, 7.19], [5.16, 1.36, 2.66], [7.2, 3.31, 1.63], [11.04, 0.31, 7.53], [0.19, 7.49, 6.46], [1.74, 3.75, 9.74], [5.78, 7.93, 9.69], [8.88, 9.55, 2.54], [1.17, 7.71, 3.46], [3.97, 10.41, 3.15], [1.45, 1.42, 0.19], [8.23, 0.41, 9.67], [3.07, 7.35, 8.07], [11.03, 11.3, 10.73], [10.72, 0.39, 1.88], [10.49, 8.93, 8.64], [8.75, 6.55, 1.5], [6.61, 10.69, 4.86], [9.47, 11.52, 4.91], [4.98, 7.77, 5.21]]}}, "density": {"method": "The volume that VASP's r²SCAN gave after the learned potential's quench.", "known_error": "Against 31 measured amorphous metals it was 3% high on average, and its root-mean-square error in a change was 9%.", "g_per_cm3": 6.82}, "resistivity": {"method": "Calculated by the Kubo–Greenwood formula, in r²SCAN without spin, by our plane-wave PAW DFT code, at 500 eV on a shifted 3×3×3 mesh. The formula's delta function is broadened to a half-width of 0.1 eV at 1/e of its height. The conductivity is averaged over the axes. The structure is VASP's relaxed one, with no thermal motion, so the temperature enters only by the Fermi function. Spin–orbit coupling, localisation beyond the cell, and a real sample's impurities, voids and surfaces are left out.", "known_error": "It narrowly missed our bar on 93 measured amorphous metals with under 40% of Mn, Fe and Co. It was about 10% low on average, and the root-mean-square error of the logarithm was 26% (32% among films), against 53% for one constant. By a split made afterwards, the 71 that are based on transition metals give 21% against 28%, with 83% of clearly different pairs in the right order, where our bar is 85%. All ten that measure over 300 µΩ cm came out at 0.4 to 0.7 of that. Only one of the 93 held nitrogen, and none was a boride or phosphide of an early transition metal.", "at_300_k_microohm_cm": 194.0, "at_other_broadenings_microohm_cm": {"0.05 eV": 214.0, "0.2 eV": 179.0, "0.4 eV": 168.0}, "notes_on_the_results": {"cautions": ["Among the checked alloys that were calculated at 100 to 200 µΩ cm, one constant did as well as this method (22%), so a small difference from another such alloy may not be real."]}}, "density_of_states": {"method": "Our sums over the same levels, in r²SCAN without spin, by our plane-wave PAW DFT code, each broadened by exp(−x²/s²) with s = 0.15 eV, and counting both spins.", "known_error": "It wasn't checked against measurements. A measured Sommerfeld coefficient is larger than the bare one, by the electrons' coupling to vibrations and spins.", "at_the_fermi_level_per_ev_and_atom": 0.7}, "run_times": ["r²SCAN ground state and Kubo–Greenwood sums in our DFT code (100 atoms): 319 s on 16 vCPUs (AMD EPYC)."]}